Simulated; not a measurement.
{"formula": "SrCrF6", "space_group": "C2/m", "property": "orbital make-up of the electronic states", "method": {"name": "r²SCAN+U (U = 1 eV on Cr), with Löwdin's projections of the states", "program": "our DFT code", "known_error": "In our tests on eleven compounds of Cr to Ni, VASP's U, which acts on other orbitals than our DFT code's, gave the d states 1 to 9 points more of the valence edge, in one made the lowest empty state another band's, and moved the d states' centre up by up to 0.4 eV and the anion's p down by up to 0.6 in the five where those were compared, while another choice of orbitals often changes a share by 10 to 60% of itself."}, "notes": ["Our DFT code projects the states on free atoms' orbitals, made orthogonal by Löwdin's method, and our own script averages over energy, so counts and shares are approximate.", "A shell's centre is the mean energy of the middle 80% of its filled states, over all its element's atoms, and its marks are the means around their 10% and 90% points. Its count includes its share of the bonds, so a formally empty shell has one too.", "What a shell has below the lowest energy that is counted, as in the 2s bands of N, O and F, is left out, so its count can be short.", "Energies are from the valence-band top, and states are counted down to −12 eV. A shell may have gaps between its marks, so its centre is a mean and needn't be a level. Weight in a distant band can pull a mark far out, and the centre too.", "The U lowers the filled states of the shell that it acts on and raises the empty ones, so these figures depend on its size.", "The shares of the highest filled and the lowest empty state are means over any states that are degenerate with them. Those within 0.3 eV can differ, since a flatter band nearby can outweigh that state.", "The rest of the states lies in shells that aren't named, such as most elements' outer s, or in no orbital, as between the atoms. Most metals' empty p shells aren't projected on, so their neighbours' counts and shares take in part of that weight.", "The empty d shell of Sr is projected on for the shares, and not for the counts.", "The d shell of Sr is wide enough to take in part of the neighbours' states, so its weight in the filled states can be too high.", "The remaining notes are on the crystal's structure and ground state.", "In our tests on five chlorides and bromides, the gap in r²SCAN with a U was up to 1.5 eV too narrow. We have tested no fluoride, whose gap may be several eV too narrow.", "r²SCAN+U can choose the wrong magnetic order, or give one to a crystal that really has none.", "With a U, an order of the d orbitals can distort a crystal far more than it really does."], "caution": "The crystal's structure or ground state is in some doubt; see the notes after the results.", "values": {"filled_shells": {"Cr 3d": {"electrons_per_atom": 3.6, "centre_eV": -3.46, "lower_mark_eV": -5.4, "upper_mark_eV": -0.3}, "F 2p": {"electrons_per_atom": 5.6, "centre_eV": -3.19, "lower_mark_eV": -5.0, "upper_mark_eV": -1.8}}, "shares_within_0.3_eV_of_the_valence_band_top_percent": {"Cr 3d": 53, "F 2p": 42, "Sr 4d": 1, "the rest": 3}, "shares_within_0.3_eV_of_the_conduction_band_bottom_percent": {"Cr 3d": 70, "F 2p": 26, "Sr 4d": 1, "the rest": 4}, "shares_of_the_highest_filled_state_percent": {"Cr 3d": 49, "F 2p": 48, "Sr 4d": 1, "the rest": 2}, "shares_of_the_lowest_empty_state_percent": {"Cr 3d": 72, "F 2p": 22, "Sr 4d": 1, "the rest": 4}, "other_spins_edge_below_the_valence_band_top_eV": 1.2, "other_spins_edge_above_the_conduction_band_bottom_eV": 1.52, "top_and_bottom_have_opposite_spins": false}, "structure": {"cell": {"a": 6.209, "b": 7.191, "c": 4.6, "beta": 103.1}, "sites": [["Sr", "2a", 0, 0, 0], ["Cr", "2d", 0, 0.5, 0.5], ["F", "4i", 0.219, 0, 0.5764], ["F", "8j", 0.1013, 0.3251, 0.7798]], "relaxed_in": "r²SCAN+U (U = 1 eV on Cr)", "starting_structure": "a measured one from the Crystallography Open Database"}, "ground_state": {"method": "r²SCAN+U", "program": "our DFT code", "energy_above_hull_meV_per_atom": 0, "magnetic_order": "ferromagnetic", "kind_of_order_is_decided_in_this_method": false}, "notes_on_the_results": {"notes": ["The remaining notes are on the crystal's structure and ground state.", "The crystal's relaxation began in space group R-3m with 8 atoms in the primitive cell, and didn't keep that symmetry.", "The magnetic order is undecided, since the lowest states are too close to rank with confidence.", "The gap depends on the order: in r²SCAN+U and on the same k-points, another state, with opposed spins and no net moment, has a gap that is 0.14 eV wider.", "The electrons with a U may settle in several states, and this is the lowest that a search found in this cell."]}, "run_times": {"this_property": ["Our DFT code, r²SCAN+U single point with density of states, 2 runs (8 atoms, 7×7×7 k-mesh, 1,872-point k-mesh for the density of states, spin-polarised): 44 to 58 s each on 16 vCPUs (AMD EPYC).", "Of these, the runs added for the analysis of the shells used 12 vCPU-minutes.", "Of these, the runs added for the analysis of the band edges used 15 vCPU-minutes."]}}